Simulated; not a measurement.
{"formula": "Ga2S3", "space_group": "Imm2", "property": "dielectric response", "method": {"name": "r²SCAN perturbation theory, at 0 K", "program": "dft", "known_error": "In our tests against measurements, in r²SCAN, electronic permittivities of main-group and closed-shell compounds were typically 4% too high (65 crystals), and static ones under 20 were 4% off (85, mostly measured at room temperature)."}, "notes": ["The indices and the reflectance, at normal incidence, hold well below the gap and above the vibrations, and the polarisability is by Clausius and Mossotti's relation. A single permittivity is a mean over directions, and the single index and the reflectance follow from the mean electronic permittivity. The principal indices are listed lowest first, and the birefringence is their spread.", "Tensors have x along a and y in the plane of a and b, and a Born tensor is that of the atom at its site's listed position, with a row for each direction of the field. An element's sites are numbered in the structure's order.", "The listed frequencies are harmonic, at Γ and transverse, with each degenerate set given once. Stability away from Γ wasn't calculated.", "The static permittivity is for a cell that keeps its shape, so it leaves out any part from a piezoelectric strain.", "The remaining notes are on the crystal's structure and ground state.", "The gap in r²SCAN is typically 20 to 30% too narrow, by our tests."], "caution": "Some of these results are doubtful; see the notes after them.", "structure": {"cell": {"a": 3.677, "b": 11.139, "c": 5.365}, "sites": [["Ga", "4d", 0, 0.1592, 0], ["S", "2a", 0, 0, 0.2434], ["S", "4d", 0, 0.3337, 0.236]], "relaxed_in": "r²SCAN", "starting_structure": "a calculated one from the Alexandria database"}, "values": {"static_permittivity": 8.99, "electronic_permittivity": 5.47, "ionic_permittivity": 3.51, "refractive_index": 2.34, "principal_refractive_indices": [2.306, 2.35, 2.361], "birefringence": 0.055, "reflectance_below_the_gap": 0.161, "electronic_polarisability_Å3_per_formula_unit": 15.7, "static_permittivity_tensor": [[11.1, 0, 0], [0, 8.06, 0], [0, 0, 7.83]], "electronic_permittivity_tensor": [[5.52, 0, 0], [0, 5.58, 0], [0, 0, 5.32]], "born_charges_e": [{"site": "Ga", "mean": 2.68, "tensor": [[2.82, 0, 0], [0, 2.8, -0.65], [0, 0.68, 2.43]]}, {"site": "S1", "mean": -1.6, "tensor": [[-0.96, 0, 0], [0, -2.59, 0], [0, 0, -1.25]]}, {"site": "S2", "mean": -1.88, "tensor": [[-2.34, 0, 0], [0, -1.51, -0.72], [0, -0.61, -1.8]]}], "infrared_active_frequencies_cm-1": [87, 153, 159, 215, 283, 294, 344, 346, 382, 406], "permittivity_that_each_adds": [0.89, 0.04, 0.32, 0.03, 0.32, 0.95, 0.49, 0.23, 0.01, 0.23], "other_optical_frequencies_cm-1": [102, 316], "highest_polar_longitudinal_frequency_cm-1": 442}, "measured": ["Measured on Ga2S3 (γ, F-43m): electronic permittivity 5.8 (298 K, infrared reflectivity).", "Measured on Ga2S3 (Cc): highest zone-centre phonon 411 cm⁻¹ (powder, infrared spectroscopy).", "Measured on Ga2S3 (Cc): highest zone-centre phonon 407 cm⁻¹ (powder, Raman scattering).", "Measured on Ga2S3 (β, monoclinic, Cc): size of the birefringence 0.0239 (single crystal).", "Measured on Ga2S3 (γ, F-43m): static permittivity 7.5 (298 K, infrared reflectivity).", "Measured on Ga2S3 (γ, F-43m): zone-centre LO phonon 10.8 THz (298 K, infrared reflectivity).", "Measured on Ga2S3 (γ, F-43m): zone-centre LO phonon 360 cm⁻¹ (298 K, infrared reflectivity)."], "ground_state": {"method": "r²SCAN", "program": "dft", "energy_above_hull_meV_per_atom": 0, "magnetic_order": "none"}, "notes_on_the_results": {"notes": ["The k-mesh may be coarse for the vibrations. It wasn't refined further, since a small error in their forces would change the static permittivity by under 4%.", "Of the 3.51 that the ions add to the mean permittivity, 0.95 comes from the vibration at 294 cm⁻¹ (kinetic energy 70% S and 30% Ga), 0.89 from that at 87 cm⁻¹ (89% S and 11% Ga) and 0.49 from that at 344 cm⁻¹ (73% S and 27% Ga). The polar vibrations' mean frequency, weighted by what each adds and taken over inverse squares, is 150 cm⁻¹.", "The lowest optical vibration's kinetic energy is 89% S and 11% Ga, and the highest one's 80% S and 20% Ga."]}, "run_times": {"this_property": ["r²SCAN DFPT Γ-point phonons, permittivity and Born charges with their ground state (5 atoms, 128 k-points, further k-points of its own for the field's response): 19 s on 16 vCPUs (AMD EPYC)."]}}